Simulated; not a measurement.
{"formula": "C12H8CdN8S2", "space_group": "P-1", "property": "spin–orbit splittings at the band edges", "method": {"name": "r²SCAN with spin–orbit coupling", "program": "dft", "known_error": "In our tests on 11 semiconductors with no atom heavier than tellurium, r²SCAN's split-off energies were typically 5% under the measured ones (in Carrier and Wei, arXiv:cond-mat/0403409), while its gaps are usually too narrow, and its spin splittings have had only one test against measurement (Sakano et al., arXiv:1205.3005)."}, "notes": ["The bands, and so the gap, were made self-consistent with spin–orbit coupling, with no atom moved.", "The crystal has an inversion, which with time reversal keeps every level twofold, so no band's spins are split.", "Coordinates of k are in the reciprocal axes of the conventional cell.", "The remaining notes are on the crystal's structure and ground state.", "The gap in r²SCAN+rVV10 is typically 20 to 30% too narrow, by our tests."], "structure": {"cell": {"a": 5.491, "b": 7.176, "c": 9.363, "alpha": 94.81, "beta": 102.77, "gamma": 94.49}, "sites": [["Cd", "1a", 0, 0, 0], ["C", "2i", 0.0624, 0.796, 0.4357], ["C", "2i", 0.252, 0.1771, 0.7438], ["C", "2i", 0.3076, 0.3817, 0.4044], ["C", "2i", 0.3489, 0.3765, 0.5558], ["C", "2i", 0.4376, 0.7729, 0.9123], ["C", "2i", 0.459, 0.5065, 0.3486], ["N", "2i", 0.0513, 0.088, 0.7701], ["N", "2i", 0.1499, 0.8949, 0.3439], ["N", "2i", 0.1899, 0.2541, 0.6148], ["N", "2i", 0.3837, 0.1413, 0.107], ["H", "2i", 0.1716, 0.7556, 0.5371], ["H", "2i", 0.1632, 0.2872, 0.3294], ["H", "2i", 0.4407, 0.1859, 0.81], ["H", "2i", 0.4276, 0.5108, 0.2307], ["S", "2i", 0.1883, 0.6554, 0.9389]], "relaxed_in": "r²SCAN+rVV10", "starting_structure": "a measured one from the Crystallography Open Database"}, "values": {"r²SCAN_gap_without_the_coupling_eV": 3.44, "r²SCAN_gap_with_the_coupling_eV": 3.44, "valence_top_at": "zone-boundary point k = (0.5, 0, −0.5)", "conduction_bottom_at": "zone-boundary point k = (−0.5, 0.5, 0.5)", "valence_spin_splitting_meV": 0, "valence_spin_splitting_coefficient_α_eV_Å": 0, "conduction_spin_splitting_meV": 0, "conduction_spin_splitting_coefficient_α_eV_Å": 0}, "ground_state": {"method": "r²SCAN+rVV10", "program": "dft", "energy_above_hull_meV_per_atom": 263, "magnetic_order": "none"}, "notes_on_the_results": {"notes": ["Without the coupling, neither edge is a threefold level that lies clear of the other bands, so no split-off energy is given."]}, "run_times": {"this_property": ["r²SCAN single point, 2 runs (31 atoms): 7 s (30 k-points) and 14 s (112 k-points) on 16 vCPUs (AMD EPYC).", "r²SCAN single point with band energies, 3 runs (31 atoms, 30 k-points): from 8 s (bands at 30 k-points) to 21 s (bands at 132 k-points) on 16 vCPUs (AMD EPYC), summing to 38 s.", "r²SCAN+SOC single point with band energies (31 atoms, 30 k-points, with a search for the band edges over many further k-points): 19 s on 16 vCPUs (AMD EPYC).", "Together these used 21 vCPU-minutes."]}}